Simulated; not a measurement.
{"material": "Ti2N", "structure_type": "space group P4_2/mnm", "space_group": "P4_2/mnm (136)", "method": "Plane-wave PAW DFT, on a perfect, fully ordered crystal. r²SCAN, PBEsol and RPBE each relaxed it at 0 K within its space group, and searched its primitive cell for a lower electronic or magnetic state. Each keeps its own lattice. The main method is r²SCAN, whose lattice and moments any further method takes, with no such search. Spin–orbit coupling is left out unless it's named. The linearised Boltzmann equation was solved with harmonic phonons and their couplings from density-functional perturbation theory. It leaves out thermal expansion, anharmonicity, defects, and scattering by other electrons or by spins. A mean resistivity is that of the mean conductivity. A mean free path is the Fermi surface's ρλ over the resistivity, unless it's weighted by the current.", "lab_check": "This method missed its lab check. At room temperature the main method differed from the measured phonon-limited resistivities of 10 compounds by a factor of 1.6 on average (7 too low). Studies of one compound can differ by 70%. It differed from 16 less certain values, most of which include defects' resistance, by a factor of 1.9 on average (15 too low).", "conventional_cell_by_method": {"r²SCAN": {"a_A": 4.9349, "c_A": 3.0228}, "PBEsol": {"a_A": 4.9025, "c_A": 3.0034}, "RPBE": {"a_A": 4.9864, "c_A": 3.0537}}, "primitive_cell_in_r²SCAN": {"vectors_A": [[4.9349, 0.0, 0.0], [0.0, 4.9349, 0.0], [0.0, 0.0, 3.0228]], "fractional_sites": [["Ti", 0.297, 0.297, 0.0], ["Ti", 0.703, 0.703, 0.0], ["Ti", 0.203, 0.797, 0.5], ["Ti", 0.797, 0.203, 0.5], ["N", 0.0, 0.0, 0.0], ["N", 0.5, 0.5, 0.5]]}, "by_method": {"r²SCAN": {"resistivity_uohm_cm": {"295 K": {"along a": 37.2, "along c": 13.0, "mean": 23.0}, "373 K": {"along a": 50.9, "along c": 17.8, "mean": 31.4}, "673 K": {"along a": 99.7, "along c": 35.0, "mean": 61.7}}, "at_295_K": {"mean_free_path_nm": {"along a": 5.5, "along c": 5.69}, "current_weighted_mean_free_path_nm": {"along a": 5.89, "along c": 6.06}}, "on_the_0_K_Fermi_surface": {"electron_phonon_coupling": 0.363, "transport_coupling": {"along a": 0.391, "along c": 0.371}, "log_mean_phonon_meV": 33.5, "squared_plasma_energy_eV2": {"along a": 9.87, "along c": 27.0}}}, "PBEsol": {"resistivity_uohm_cm": {"295 K": {"along a": 31.0, "along c": 11.8, "mean": 20.1}, "373 K": {"along a": 42.4, "along c": 16.2, "mean": 27.5}, "673 K": {"along a": 84.0, "along c": 32.3, "mean": 54.8}}, "at_295_K": {"mean_free_path_nm": {"along a": 6.16, "along c": 6.32}, "current_weighted_mean_free_path_nm": {"along a": 6.57, "along c": 6.72}}, "on_the_0_K_Fermi_surface": {"electron_phonon_coupling": 0.312, "transport_coupling": {"along a": 0.335, "along c": 0.317}, "log_mean_phonon_meV": 33.5, "squared_plasma_energy_eV2": {"along a": 10.3, "along c": 25.7}}}, "RPBE": {"resistivity_uohm_cm": {"295 K": {"along a": 38.2, "along c": 14.1, "mean": 24.3}, "373 K": {"along a": 51.8, "along c": 19.1, "mean": 33.0}, "673 K": {"along a": 101.0, "along c": 37.7, "mean": 64.7}}, "at_295_K": {"mean_free_path_nm": {"along a": 5.29, "along c": 5.44}, "current_weighted_mean_free_path_nm": {"along a": 5.62, "along c": 5.78}}, "on_the_0_K_Fermi_surface": {"electron_phonon_coupling": 0.336, "transport_coupling": {"along a": 0.362, "along c": 0.343}, "log_mean_phonon_meV": 31.7, "squared_plasma_energy_eV2": {"along a": 9.2, "along c": 23.8}}}}, "mean_resistivity_at_295_K": {"range_across_methods_as_percent_of_their_mean": 19.0, "over_copper's_in_the_same_functional": {"r²SCAN": 13.9, "PBEsol": 12.4, "RPBE": 13.0}}, "convergence_in_r²SCAN_at_295_K": {"meshes": {"electrons": [12, 12, 20], "phonons": [3, 3, 5], "scattering": [12, 12, 20]}, "compared_with": "only a scattering mesh of half the divisions", "largest_change_of_the_resistivity_along_an_axis_percent": 0.3}, "run_times": ["r²SCAN relaxation of the crystal, with a search for lower electronic states, in the DFT code (6 atoms): 65 s on 32 vCPUs (AMD EPYC 9755).", "PBEsol relaxation of the crystal, with a search for lower electronic states, in the DFT code (6 atoms): 62 s on 32 vCPUs (Intel Xeon).", "RPBE relaxation of the crystal, with a search for lower electronic states, in the DFT code (6 atoms): 59 s on 32 vCPUs (AMD EPYC 9755).", "r²SCAN phonons and phonon-limited resistivity, in the DFT code, 2 runs (6 atoms): 60 to 104 s each on one H100.", "PBEsol phonons and phonon-limited resistivity, in the DFT code, 2 runs (6 atoms): 41 to 76 s each on one H100.", "RPBE phonons and phonon-limited resistivity, in the DFT code, 2 runs (6 atoms): 44 to 47 s each on one H100."]}